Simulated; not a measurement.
{"formula": "Yb2Ni12P7", "space_group": "P-6", "property": "relaxed structure and ground state", "method": {"name": "r²SCAN+D4", "program": "dft", "in_general": "The crystal is relaxed with density functional theory in a plane-wave PAW code, using r²SCAN+D4, with spin. That is r²SCAN, a meta-GGA functional, with the D4 correction for dispersion forces. DFT starts from a learned potential's guess (PET-MAD or PET-OMat) where that lies near the starting structure, and from the starting structure too where the guess goes far. A few collinear magnetic orders are tried wherever a moment survives, and the relaxation keeps the starting symmetry unless such an order lowers it. All this is at 0 K, for perfectly ordered crystals, without zero-point energy, spin–orbit coupling or a Hubbard U. D4 adds an attraction between pairs of atoms, whose strength goes by their elements, their numbers of neighbours and their estimated charges, and a term for triples. For many elements the pairs' strength can change abruptly with the number of neighbours, which put steps of up to 40 meV per atom in the energies of their measured crystals as we scaled the cells. Such steps turned up with Be, Na, Mg, K, Ca, Cr, Mn, Fe, Co, Ni, Rb, Sr, Tc, Ru, Pd, In, Sn, Cs, Ba, Eu, Re, Os, Tl and Pb, though seldom with some of them. Smaller ones, of up to about 7 meV per atom, also turned up with some of the other elements, most often Mo and W.", "caveats": ["r²SCAN binds trivalent Yb too weakly, by about 0.6 eV for each Yb atom beyond its usual error, and divalent YbCl₂ by 0.4, in our tests against measurement. It also puts Yb's filled 4f levels too high, which narrows the gap of a compound of divalent Yb or closes it."]}, "notes": ["r²SCAN binds trivalent Yb too weakly, by about 0.6 eV for each Yb atom beyond its usual error, and divalent YbCl₂ by 0.4, in our tests against measurement. It also puts Yb's filled 4f levels too high, which narrows the gap of a compound of divalent Yb or closes it.", "The dispersion term of r²SCAN+D4 can change abruptly with an atom's number of neighbours. As we scaled measured crystals' cells, this put steps of up to 12 meV per atom in the energies of some with Ni. We didn't check this crystal or its elements' references for such a step. One could make its cell and energy wrong."], "structure": {"cell": {"a": 8.957, "c": 3.613}, "sites": [["Yb", "1a", 0, 0, 0], ["Yb", "1d", "1/3", "2/3", 0.5], ["Ni", "3j", 0.0984, 0.3919, 0], ["Ni", "3j", 0.3924, 0.2134, 0], ["Ni", "3k", 0.0483, 0.7637, 0.5], ["Ni", "3k", 0.5438, 0.1181, 0.5], ["P", "1e", "2/3", "1/3", 0], ["P", "3j", 0.0772, 0.6286, 0], ["P", "3k", 0.26, 0.0394, 0.5]], "relaxed_in": "r²SCAN+D4", "starting_structure": "a calculated one from the Materials Project", "before_relaxation": {"space_group": "P-6", "cell": {"a": 9.016, "c": 3.658}, "sites": [["Yb", "1a", 0, 0, 0], ["Yb", "1d", "1/3", "2/3", 0.5], ["Ni", "3j", 0.1019, 0.394, 0], ["Ni", "3j", 0.3903, 0.2104, 0], ["Ni", "3k", 0.0469, 0.764, 0.5], ["Ni", "3k", 0.5464, 0.1195, 0.5], ["P", "1e", "2/3", "1/3", 0], ["P", "3j", 0.0746, 0.6274, 0], ["P", "3k", 0.2617, 0.0375, 0.5]]}}, "values": {"volume_Å3_per_atom": 11.96, "density_g_per_cm3": 8.38, "formation_energy_eV_per_atom": -0.803, "band_gap_eV": 0.0, "magnetic_order": "none"}, "notes_on_the_results": {"notes": ["Relaxed Yb₂Ni₁₂P₇: space group P-6, 21 atoms in the primitive cell, 11.96 Å³ per atom, 8.38 g/cm³", "Neighbours: Yb1 has 6 P at 2.83 Å, 12 Ni (6 at 2.97, 3 at 3.05 and 3 at 3.16 Å) and 2 Yb at 3.61 Å [YbP₆ trigonal prism; 3 more P at 3.72 Å]. Yb2 has 6 P at 2.80 Å, 9 Ni (6 at 2.93 and 3 at 3.08 Å) and 2 Yb at 3.61 Å [YbP₆ trigonal prism; 3 more P at 3.71 Å]. Ni1 and Ni3 have 4 P at 2.22 to 2.31 Å, 5 Ni at 2.47 to 2.78 Å and 3 Yb at 2.93 to 3.16 Å [NiP₄ tetrahedron, angles 104 to 113°]. Ni2 has 4 P (1 at 2.13, 1 at 2.21 and 2 at 2.29 Å), 7 Ni at 2.47 to 2.67 Å and 1 Yb at 3.05 Å [NiP₄ tetrahedron, angles 98 to 115°]. Ni4 has 5 P (1 at 2.27, 2 at 2.46 and 2 at 2.54 Å) and 9 Ni at 2.62 to 2.90 Å. P1 has 9 Ni (3 at 2.13 and 6 at 2.46 Å) [PNi₉ tricapped trigonal prism]. P2 has 7 Ni (5 at 2.21 to 2.26 and 2 at 2.54 Å) and 2 Yb at 2.80 Å. P3 has 7 Ni at 2.24 to 2.31 Å and 2 Yb at 2.83 Å.", "Formation energy: −0.803 eV per atom, from fcc Yb (space group Fm-3m), ferromagnetic fcc Ni (space group Fm-3m) and black P (space group Cmce; measured enthalpies usually start from red P or else from white P, which lies higher).", "Magnetism: no moments. No lower state came from starting with parallel or opposed spins.", "Band gap (r²SCAN+D4): none, so it is a metal. The density of states at the Fermi level, averaged over about 0.1 eV, is 0.75 per eV per atom."]}, "run_times": {"this_calculation": ["r²SCAN+D4 single point, 2 runs (21 atoms): 88 s (160 k-points, light settings) and 8.1 min (63 k-points, spin-polarised) on 4 vCPUs (Intel Xeon).", "r²SCAN+D4 single point, 11 runs: from 1.7 min (21 atoms, 504 k-points) to 11 min (21 atoms, 160 k-points, spin-polarised, light settings) on 16 vCPUs, summing to 50 min.", "r²SCAN+D4 relaxation (21 atoms, 250 k-points, 7 steps): 4.2 min on 16 vCPUs (Intel Xeon).", "r²SCAN+D4 single point with band energies (21 atoms, 275 k-points, bands at 132 k-points): 63 s on 16 vCPUs (AMD EPYC).", "Together these used 15 vCPU-hours."]}}